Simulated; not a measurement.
{"formula": "InAsSe3", "space_group": "Cmc2_1", "property": "spontaneous polarisation and its reversal", "method": {"name": "r²SCAN+rVV10, with a search for a non-polar structure from which the Berry phase could be followed, at 0 K", "program": "The DFT code, with our own scripts for that search", "known_error": "The error of these figures isn't known, since our tests against measurement counted no such run."}, "notes": ["Of four far references that were found, DFT was given only the two that a learned potential, PET-OMat, chose after relaxing each itself. No value here is the potential's.", "References were sought only in the crystal's primitive cell. An antipolar order that needs a larger cell wasn't tried, and could lie far lower, even below the crystal.", "The search can miss a real ferroelectric, as in our tests it did NaNO₂, which reverses by turning its groups."], "caution": "Some of these results are doubtful; see the notes after them.", "values": {"spontaneous_polarisation_μC_per_cm2": null, "switching_barrier_upper_bound_meV_per_atom": null, "polar_well_depth_upper_bound_meV_per_atom": null, "ideal_switching_field_upper_bound_MV_per_cm": null}, "structure": {"cell": {"a": 3.855, "b": 19.414, "c": 6.598}, "sites": [["In", "4a", 0, 0.162, 0], ["As", "4a", 0, 0.3522, 0.0001], ["Se", "4a", 0, 0.0791, 0.3424], ["Se", "4a", 0, 0.2502, 0.6535], ["Se", "4a", 0, 0.4164, 0.3236]], "relaxed_in": "r²SCAN+rVV10", "starting_structure": "a calculated one from the Alexandria database"}, "ground_state": {"method": "r²SCAN+rVV10", "program": "dft", "energy_above_hull_meV_per_atom": 4, "magnetic_order": "none"}, "notes_on_the_results": {"notes": ["This run failed a check, so its figures are only in these notes, as calculated, and aren't given as values. The non-polar structure that was found is so distant that, without a firm path to it, it says little of the polar well.", "No polarisation or barrier is given. The reference is a non-polar structure halfway to the reversed crystal, but it has no gap, or one under 0.15 eV, in r²SCAN+rVV10 (whose gaps are usually too narrow). Each atom is taken straight to a nearby place of its kind in the reversed copy, so routes on which a group turns far, and most on which layers slide, aren't tried.", "Relaxed with its symmetry held, the reference has space group C2/m, and came out 13.2 meV per atom above the crystal.", "With its own axes and origin, it has a = 18.939 Å, b = 3.861 Å, c = 6.662 Å and beta = 96.98°, with In at 4i (0.0948, 0, 0.6978), As at 4i (0.4032, 0, 0.8102), Se at 2a (0, 0, 0), Se at 2d (0, 0.5, 0.5), Se at 4i (0.1711, 0, 0.3784) and Se at 4i (0.3291, 0, 0.098).", "Another reference, in space group P-1, lies 241 meV per atom above the crystal. It gives no polarisation, since it has no gap, or one under 0.15 eV, in r²SCAN+rVV10 (whose gaps are usually too narrow).", "The search found only far references, which take a large shear, or a shift of over 1.2 Å for some atom or 0.56 Å as a root mean square. A real crystal may well not switch by so long a route.", "The remaining notes are on the crystal's structure and ground state.", "The crystal's relaxation moved far from the starting structure.", "At its size, the gap in r²SCAN+rVV10 is typically 20 to 40% too narrow, by our tests, and can be under half the real one."]}, "run_times": {"this_property": ["The learned potential PET-OMat, screening of polarisation-switching paths (10 atoms, 4 paths): 18 s on 4 vCPUs (AMD EPYC).", "r²SCAN+rVV10 relaxation, 5 runs (10 atoms): from 19 s (392 k-points, 2 steps) to 46 s (160 k-points, 8 steps) on 16 vCPUs (AMD EPYC), summing to 2.5 min.", "r²SCAN+rVV10 single point (10 atoms, 396 k-points): 21 s on 16 vCPUs (AMD EPYC).", "r²SCAN+rVV10 single point with band energies, 3 runs (10 atoms, 200 k-points): from 11 s (bands at 42 k-points) to 18 s (bands at 284 k-points) on 16 vCPUs (AMD EPYC), summing to 40 s.", "Together these used 57 vCPU-minutes."]}}